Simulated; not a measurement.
{"formula": "TiNi4Al3", "space_group": "P4/mmm", "property": "electric field gradients and quadrupole couplings", "method": {"name": "r²SCAN", "program": "our DFT code", "known_error": "In our tests on 74 crystals, 83 quadrupole couplings of various elements lay typically 10% from the measured ones, and within 25% four times in five, though small ones can be far off."}, "notes": ["The gradients are for atoms at rest. Vzz is the tensor's principal value of largest size. A coupling is the size of eQVzz/h, for the isotope's tabulated quadrupole moment Q (Stone, IAEA, INDC(NDS)-0833, 2021). A site's number counts its element's sites in the structure's order.", "The gradient at Ni is less sure than the known error says. In our repeats of gradients over 0.3 × 10²¹ V/m² that passed our other checks, our DFT code's and VASP's sizes differed by over a quarter at 17 of 48 sites of Ni and 12 of 44 of Ir, against 4% of all others."], "caution": "Some of these results are doubtful; see the notes after them.", "structure": {"cell": {"a": 4.104, "c": 5.775}, "sites": [["Ti", "1a", 0, 0, 0], ["Ni", "4i", 0, 0.5, 0.2508], ["Al", "1b", 0, 0, 0.5], ["Al", "1c", 0.5, 0.5, 0], ["Al", "1d", 0.5, 0.5, 0.5]], "relaxed_in": "r²SCAN", "starting_structure": "a calculated one from the Alexandria database"}, "values": {"sites": {"Ti": {"Vzz_1e21_V_per_m2": -0.83, "asymmetry": 0.0, "isotope": "49Ti", "quadrupole_coupling_size_MHz": 4.94, "highest_NQR_line_MHz": 1.06}, "Ni": {"Vzz_1e21_V_per_m2": 0.97, "asymmetry": 0.13, "isotope": "61Ni", "quadrupole_coupling_size_MHz": 3.81, "highest_NQR_line_MHz": 1.91}, "Al1": {"Vzz_1e21_V_per_m2": -1.94, "asymmetry": 0.0, "Vzz_axis": "along c", "isotope": "27Al", "quadrupole_coupling_size_MHz": 6.87, "highest_NQR_line_MHz": 2.06}, "Al2": {"Vzz_1e21_V_per_m2": 1.45, "asymmetry": 0.0, "Vzz_axis": "along c", "isotope": "27Al", "quadrupole_coupling_size_MHz": 5.15, "highest_NQR_line_MHz": 1.54}, "Al3": {"Vzz_1e21_V_per_m2": 0.29, "asymmetry": 0.0, "Vzz_axis": "along c", "isotope": "27Al", "quadrupole_coupling_size_MHz": 1.02, "highest_NQR_line_MHz": 0.306}}}, "ground_state": {"method": "r²SCAN", "program": "our DFT code", "energy_above_hull_meV_per_atom": 24, "magnetic_order": "none"}, "notes_on_the_results": {"notes": ["By Löwdin's projections, Al1's p orbital along the axis of Vzz holds 1.05 electrons, and the two across it 0.82 each on average; Al2's p orbital along the axis of Vzz holds 0.78 electrons, and the two across it 0.96 each on average; Al3's p orbital along the axis of Vzz holds 0.80 electrons, and the two across it 0.82 each on average. These counts move charge from anions to cations, so they compare only between sites with like neighbours, and to about 0.03 electron. In our tests such counts followed large changes of a gradient, but not always those of about 10%.", "At Ti and Ni, a coarser mesh of k-points may change the gradient by up to a quarter, or by 0.04 × 10²¹ V/m² where it is small."]}, "run_times": {"this_property": ["Our DFT code, r²SCAN single point with electric field gradients (8 atoms, 3,920 k-points): 12 s on 16 vCPUs (AMD EPYC).", "Our DFT code, r²SCAN single point with electric field gradients (8 atoms, 1,936 k-points): 19 s on 4 vCPUs (AMD EPYC).", "Our DFT code, r²SCAN single point (8 atoms, 864 k-points): 11 s on 4 vCPUs (AMD EPYC).", "Together these used 5.2 vCPU-minutes."]}}